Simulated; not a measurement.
{"formula": "CaAu4Ga2", "space_group": "I4/mmm", "property": "electric field gradients and quadrupole couplings", "method": {"name": "r²SCAN", "program": "dft", "known_error": "These runs use's own PAW data, which differ from the ground state's."}, "notes": ["The gradients are for atoms at rest. Vzz is the tensor's principal value of largest size. A coupling is the size of eQVzz/h, for the isotope's tabulated quadrupole moment Q (Stone, IAEA, INDC(NDS)-0833, 2021).", "Spin–orbit coupling is left out, which can move the gradients at and beside Au. In our tests it moved some heavy elements' by next to nothing, and Bi's in Bi₂Se₃ by over half."], "caution": "Some of these results are doubtful; see the notes after them.", "structure": {"cell": {"a": 6.971, "c": 5.37}, "sites": [["Ca", "2a", 0, 0, 0], ["Au", "8h", 0.2997, 0.2997, 0], ["Ga", "4d", 0, 0.5, 0.25]], "relaxed_in": "r²SCAN", "starting_structure": "a calculated one from the Alexandria database"}, "values": {"sites": {"Ca": {"Vzz_1e21_V_per_m2": 0.79, "asymmetry": 0.0, "isotope": "43Ca", "quadrupole_coupling_size_MHz": 0.775, "highest_NQR_line_MHz": 0.166}, "Au": {"Vzz_1e21_V_per_m2": 10.4, "asymmetry": 0.85, "Vzz_axis": "at right angles to c (towards a neighbouring Ca)", "isotope": "197Au", "quadrupole_coupling_size_MHz": 138, "highest_NQR_line_MHz": 77.0}, "Ga": {"Vzz_1e21_V_per_m2": -0.75, "asymmetry": 0.0, "isotope": "69Ga", "quadrupole_coupling_size_MHz": 3.08, "highest_NQR_line_MHz": 1.54}}}, "ground_state": {"method": "r²SCAN", "program": "dft", "energy_above_hull_meV_per_atom": 68, "magnetic_order": "none"}, "notes_on_the_results": {"notes": ["By Löwdin's projections in the DFT code, Au's d orbitals hold 9.67 electrons, and dxy + dx²−y² − (dxz + dyz)/2 − dz² is −0.04, with z along the axis of Vzz. These counts move charge from anions to cations, so they compare only between sites with like neighbours, and to about 0.03 electron. A positive imbalance makes Vzz more positive, but uneven p orbitals, which aren't counted, often outweigh it.", "The gradient at Au is less sure than the known error says. Those of linear gold(I) were 11 to 38% too small, and those of square-planar gold(III) up to 1.9 mm/s off, most of all where the measured one is near zero.", "At Ca and Ga, a coarser mesh of k-points may change the gradient by up to a quarter, or by 0.04 × 10²¹ V/m² where it is small.", "Where the asymmetry is near 1, Vzz's sign and axis say little.", "The remaining notes are on the crystal's structure and ground state.", "The crystal's relaxation began in space group Immm with 7 atoms in the primitive cell, and ended within 0.03 Å of the higher symmetry of space group I4/mmm."]}, "run_times": {"this_property": ["r²SCAN single point with electric field gradients (7 atoms, 3,072 k-points): 2.8 min on 4 vCPUs (Intel Xeon).", "r²SCAN single point with electric field gradients on a coarser k-mesh as a check (7 atoms, 1,536 k-points): 68 s on 4 vCPUs (Intel Xeon).", "r²SCAN single point (7 atoms, 9×9×9 k-mesh): 24 s on 4 vCPUs (Intel Xeon).", "Together these used 17 vCPU-minutes."]}}